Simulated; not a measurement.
{"formula": "LaRhAu", "space_group": "Pmma", "property": "Bader charges", "method": {"name": "r²SCAN, with Bader's analysis of the density", "program": "our DFT code", "known_error": "In our tests on over 100 crystals, our DFT code's and VASP's mean charges of an element differed by 0.01 e in the median, and by about 0.3 e at most, in perchlorates, where our DFT code's match a calculation with all the electrons."}, "notes": ["A Bader charge is not an oxidation state: in a salt it's usually smaller, and in an alloy it also counts how the atoms share the space.", "Our own script averages the atoms' charges, and gives any maximum of the density on a bond between two like atoms of a non-metal or metalloid to those atoms.", "Electrons between the atoms, as in an electride, count as an atom's unless the density has a maximum there.", "The values leave out spin–orbit coupling."], "structure": {"cell": {"a": 4.346, "b": 3.983, "c": 8.162}, "sites": [["La", "2e", 0.25, 0, 0.2199], ["Rh", "2f", 0.25, 0.5, 0.9284], ["Au", "2f", 0.25, 0.5, 0.6036]], "relaxed_in": "r²SCAN", "starting_structure": "a calculated one from the Alexandria database"}, "values": {"mean_charges_e": {"La": 1.63, "Rh": -0.84, "Au": -0.79}, "mean_basin_volumes_Å3": {"La": 21.7, "Rh": 21.6, "Au": 27.3}}, "ground_state": {"method": "r²SCAN", "program": "our DFT code", "energy_above_hull_meV_per_atom": 87, "magnetic_order": "none"}, "run_times": {"this_property": ["Our DFT code, r²SCAN single point with Bader charges (6 atoms, 630 k-points): 43 s on 4 vCPUs (Intel Xeon)."]}}